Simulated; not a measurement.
{"formula": "C3H12B5NO10", "space_group": "P-1", "property": "spin–orbit splittings at the band edges", "method": {"name": "r²SCAN with spin–orbit coupling", "program": "dft", "known_error": "In our tests on 11 semiconductors with no atom heavier than tellurium, r²SCAN's split-off energies were typically 5% under the measured ones (in Carrier and Wei, arXiv:cond-mat/0403409), while its gaps are usually too narrow, and its spin splittings have had only one test against measurement (Sakano et al., arXiv:1205.3005)."}, "notes": ["The bands, and so the gap, were made self-consistent with spin–orbit coupling, with no atom moved.", "The crystal has an inversion, which with time reversal keeps every level twofold, so no band's spins are split.", "Coordinates of k are in the reciprocal axes of the conventional cell.", "The remaining notes are on the crystal's structure and ground state.", "In a crystal of molecules, the gap in r²SCAN+rVV10 was typically 35 to 45% narrower than by G₀W₀ in our tests."], "structure": {"cell": {"a": 7.82, "b": 8.81, "c": 8.565, "alpha": 68.83, "beta": 88.58, "gamma": 75.36}, "sites": [["C", "2i", 0.1534, 0.1307, 0.303], ["C", "2i", 0.2313, 0.0234, 0.4771], ["C", "2i", 0.334, 0.0129, 0.3291], ["H", "2i", 0.032, 0.3826, 0.2732], ["H", "2i", 0.0446, 0.1055, 0.2493], ["H", "2i", 0.1342, 0.5815, 0.4947], ["H", "2i", 0.1541, 0.3611, 0.1172], ["H", "2i", 0.1755, 0.9201, 0.5461], ["H", "2i", 0.2501, 0.3298, 0.3031], ["H", "2i", 0.2473, 0.7414, 0.032], ["H", "2i", 0.2751, 0.0861, 0.5503], ["H", "2i", 0.3466, 0.9022, 0.2984], ["H", "2i", 0.4125, 0.3944, 0.5065], ["H", "2i", 0.4449, 0.876, 0.0445], ["H", "2i", 0.4449, 0.0693, 0.3041], ["B", "2i", 0.0285, 0.2742, 0.6961], ["B", "2i", 0.2519, 0.0698, 0.8999], ["B", "2i", 0.2701, 0.3667, 0.7904], ["B", "2i", 0.2787, 0.5739, 0.9257], ["B", "2i", 0.4603, 0.5679, 0.6994], ["O", "2i", 0.1124, 0.6953, 0.4108], ["O", "2i", 0.0884, 0.1142, 0.8161], ["O", "2i", 0.1157, 0.3957, 0.6788], ["O", "2i", 0.2085, 0.6403, 0.0403], ["O", "2i", 0.2138, 0.4493, 0.9108], ["O", "2i", 0.3212, 0.9054, 0.9982], ["O", "2i", 0.3459, 0.1859, 0.8807], ["O", "2i", 0.4014, 0.4402, 0.6849], ["O", "2i", 0.4065, 0.6316, 0.8233], ["O", "2i", 0.4269, 0.3595, 0.4087], ["N", "2i", 0.1455, 0.3112, 0.2462]], "relaxed_in": "r²SCAN+rVV10", "starting_structure": "a measured one from the Crystallography Open Database"}, "values": {"r²SCAN_gap_without_the_coupling_eV": 6.89, "r²SCAN_gap_with_the_coupling_eV": 6.89, "valence_top_at": "near k = (0.13, −0.33, 0.04)", "conduction_bottom_at": "Γ", "valence_spin_splitting_meV": 0, "valence_spin_splitting_coefficient_α_eV_Å": 0, "conduction_spin_splitting_meV": 0, "conduction_spin_splitting_coefficient_α_eV_Å": 0}, "ground_state": {"method": "r²SCAN+rVV10", "program": "dft", "energy_above_hull_meV_per_atom": 64, "magnetic_order": "none"}, "notes_on_the_results": {"notes": ["Without the coupling, neither edge is a threefold level that lies clear of the other bands, so no split-off energy is given.", "The remaining notes are on the crystal's structure and ground state.", "Its volume ends 5% smaller than in the measured structure from which it began. The calculation leaves out thermal and zero-point expansion."]}, "run_times": {"this_property": ["r²SCAN single point, 2 runs (62 atoms): 8 s (18 k-points) and 26 s (80 k-points) on 16 vCPUs (Intel Xeon).", "r²SCAN single point with band energies, 2 runs (62 atoms, 18 k-points): 16 s (bands at 34 k-points) and 36 s (bands at 112 k-points) on 16 vCPUs (Intel Xeon).", "r²SCAN+SOC single point with band energies (62 atoms, 18 k-points, with a search for the band edges over many further k-points): 20 s on 16 vCPUs (Intel Xeon).", "Together these used 28 vCPU-minutes."]}}